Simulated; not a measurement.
{"formula": "Pt3Cu3Al2", "space_group": "Pmmm", "property": "electric field gradients and quadrupole couplings", "method": {"name": "r²SCAN", "program": "dft", "known_error": "These runs use's own PAW data, which differ from the ground state's."}, "notes": ["The gradients are for atoms at rest. Vzz is the tensor's principal value of largest size. A coupling is the size of eQVzz/h, for the isotope's tabulated quadrupole moment Q (Stone, IAEA, INDC(NDS)-0833, 2021). A site's number counts its element's sites in the structure's order.", "Spin–orbit coupling is left out, which can move the gradients at and beside Pt. In our tests it moved some heavy elements' by next to nothing, and Bi's in Bi₂Se₃ by over half."], "caution": "Some of these results are doubtful; see the notes after them.", "structure": {"cell": {"a": 3.854, "b": 3.923, "c": 7.097}, "sites": [["Pt", "1a", 0, 0, 0], ["Pt", "1c", 0, 0, 0.5], ["Pt", "1f", 0.5, 0.5, 0], ["Cu", "1h", 0.5, 0.5, 0.5], ["Cu", "2r", 0, 0.5, 0.2565], ["Al", "2s", 0.5, 0, 0.2483]], "relaxed_in": "r²SCAN", "starting_structure": "a calculated one from the Alexandria database"}, "values": {"sites": {"Pt1": {"Vzz_1e21_V_per_m2": 20.2, "asymmetry": 0.69, "Vzz_axis": "along c"}, "Pt2": {"Vzz_1e21_V_per_m2": -12.3, "asymmetry": 0.32, "Vzz_axis": "along b"}, "Pt3": {"Vzz_1e21_V_per_m2": 17.9, "asymmetry": 0.8, "Vzz_axis": "along c"}, "Cu1": {"Vzz_1e21_V_per_m2": -3.78, "asymmetry": 0.68, "isotope": "63Cu", "quadrupole_coupling_size_MHz": 20.1, "highest_NQR_line_MHz": 10.8}, "Cu2": {"Vzz_1e21_V_per_m2": -2.96, "asymmetry": 0.41, "isotope": "63Cu", "quadrupole_coupling_size_MHz": 15.8, "highest_NQR_line_MHz": 8.1}, "Al": {"Vzz_1e21_V_per_m2": 0.83, "asymmetry": 0.13, "isotope": "27Al", "quadrupole_coupling_size_MHz": 2.93, "highest_NQR_line_MHz": 0.876}}}, "ground_state": {"method": "r²SCAN", "program": "dft", "energy_above_hull_meV_per_atom": 35, "magnetic_order": "none"}, "notes_on_the_results": {"notes": ["By Löwdin's projections in the DFT code, Pt1's d orbitals hold 9.07 electrons, and dxy + dx²−y² − (dxz + dyz)/2 − dz² is −0.05, with z along the axis of Vzz; Pt2's d orbitals hold 9.16 electrons, and dxy + dx²−y² − (dxz + dyz)/2 − dz² is −0.05, with z along the axis of Vzz; Pt3's d orbitals hold 9.09 electrons, and dxy + dx²−y² − (dxz + dyz)/2 − dz² is −0.04, with z along the axis of Vzz. These counts move charge from anions to cations, so they compare only between sites with like neighbours, and to about 0.03 electron. A positive imbalance makes Vzz more positive, but uneven p orbitals, which aren't counted, often outweigh it.", "The gradient at Pt1, Pt2 and Pt3 is what is left of large parts that cancel.", "At Cu1, Cu2 and Al, a coarser mesh of k-points may change the gradient by up to a quarter, or by 0.04 × 10²¹ V/m² where it is small.", "We haven't compared a gradient at Pt1, Pt2 and Pt3 with measurement, so the known error doesn't cover it."]}, "run_times": {"this_property": ["r²SCAN single point with electric field gradients (8 atoms, 3,600 k-points): 1.8 min on 4 vCPUs (Intel Xeon).", "r²SCAN single point with electric field gradients on a coarser k-mesh as a check (8 atoms, 1,728 k-points): 71 s on 4 vCPUs (Intel Xeon).", "r²SCAN single point (8 atoms, 810 k-points): 35 s on 4 vCPUs (AMD EPYC).", "Together these used 14 vCPU-minutes."]}}